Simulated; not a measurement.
{"formula": "BaRu2Si2", "space_group": "I4/mmm", "property": "relaxed structure and formation energy", "method": {"name": "r²SCAN", "program": "dft", "known_error": "On alloys and other crystals with few anions or none in our tests, it missed measured formation enthalpies by 0.05 eV per atom and volumes by 1.5% on average. Its competing phases and elements may have used any of our builds. Put on one zero, their energies agreed within 0.13 meV per atom in nine of ten, but about one magnetic run in fifty ended in another state."}, "notes": ["A learned potential took the relaxation's first steps, and DFT finished it. No distortion of lower symmetry was looked for, except any that an order of spins or orbitals brings, so the crystal may be unstable against one.", "The hull is built from a list of measured and predicted phases of these elements, in the same method. Most of those were relaxed by a learned potential and then loosely by DFT, which in a few left the potential's cell as it was.", "In our tests the cohesive energies of 22 transition metals missed by 0.4 eV per atom on average, and a compound carries its elements' errors in proportion.", "The states at the Fermi level are averaged over about 0.1 eV.", "The formation energy is relative to bcc Ba, hcp Ru and diamond Si."], "structure": {"cell": {"a": 4.281, "c": 11.293}, "sites": [["Ba", "2a", 0, 0, 0], ["Ru", "4d", 0, 0.5, 0.25], ["Si", "4e", 0, 0, 0.335]], "relaxed_in": "r²SCAN", "before_relaxation": {"source": "a calculated one, made by putting other elements into a structure from the Materials Project or the Crystallography Open Database and relaxing it with the learned potential PET-OMat", "space_group": "I4/mmm", "cell": {"a": 4.31, "c": 11.285}, "sites": [["Ba", "2a", 0, 0, 0], ["Ru", "4d", 0, 0.5, 0.25], ["Si", "4e", 0, 0, 0.3361]]}}, "values": {"formation_energy_eV_per_atom": -0.687, "energy_above_hull_meV_per_atom": 33, "cohesive_energy_eV_per_atom": 5.48, "band_gap_eV": 0.0, "states_at_fermi_level_per_eV_per_atom": 0.33, "unenhanced_sommerfeld_coefficient_mJ_per_K2_per_mol_of_atoms": 0.77, "density_g_per_cm3": 6.35, "volume_Å3_per_atom": 20.7, "magnetic_order": "none", "dimensions_of_bonding": 3, "is_polar": false, "nearest_neighbours_Å": {"Ru–Si": 2.35, "Ba–Ru": 3.54}, "neighbours": {"Ba": "8 Ru at 3.54 Å, 10 Si (8 at 3.55 and 2 at 3.78 Å) and 4 Ba at 4.28 Å", "Ru": "4 Si at 2.35 Å, 4 Ru at 3.03 Å and 4 Ba at 3.54 Å", "Si": "4 Ru at 2.35 Å and 4 Ba at 3.55 Å [1 more Ba at 3.78 Å]"}, "shortest_distances_of_other_pairs_Å": {"Si–Si": 3.59}, "lowest_mixture_of_other_formulas": [{"formula": "BaRuSi", "space_group": "P4/nmm", "share_of_atoms": 0.6, "formation_energy_eV_per_atom": -0.629, "structure_is_from": "OQMD"}, {"formula": "RuSi", "space_group": "P2_13", "share_of_atoms": 0.4, "formation_energy_eV_per_atom": -0.66, "structure_is_from": "the Materials Project"}], "energy_above_that_mixture_meV_per_atom": -46}, "notes_on_the_results": {"notes": ["The crystal lies 33 meV per atom above another structure of this formula, one built by analogy with a form of BaRu₂Ge₂, in space group Fddd. That structure has a formation energy of −0.720 eV per atom and 20.3 Å³ per atom, and is listed with 10 atoms in its primitive cell. On its own mesh of k-points, that structure's gap is zero in r²SCAN.", "No lower state came from starting with parallel spins."]}, "run_times": {"relaxation_and_ground_state": ["The learned potential PET-MAD, first guess at the structure, which DFT may not use (5 atoms): 26 s on 4 vCPUs (Intel Xeon).", "r²SCAN single point, 5 runs (5 atoms): from 3 s (288 k-points, light settings) to 11 s (864 k-points) on 4 vCPUs, summing to 34 s.", "r²SCAN relaxation (5 atoms, 400 k-points, 6 steps): 12 s on 4 vCPUs (Intel Xeon Platinum 8375C).", "r²SCAN single point with band energies (5 atoms, 512 k-points, bands at 184 k-points): 10 s on 4 vCPUs (AMD EPYC 9R45).", "Together these used 5.5 vCPU-minutes."]}}